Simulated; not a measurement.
{"material": "rutile TiO₂ with 1 Sb for Ti and 1 N for O in 8 formula units, in the lowest arrangement found, stress-free", "wanted": "its permittivity, soft modes and gap, as a capacitor's dielectric", "series": ["rutile TiO₂ with 1 M for Ti and 1 N for O in 8 formula units, in the lowest arrangement found, stress-free: M changes", "rutile TiO₂ with n times 1 Sb for Ti and 1 N for O, in the lowest arrangement found, stress-free: the share changes"], "method": "Plane-wave PAW DFT in VASP 6.6.1 (a patched build, r10), at 0 K and without spin, in a neutral periodic cell, Ti₇SbO₁₅N. It has a cutoff of 600 eV, mostly the GW potentials, a correction for Pulay stress, and 16 k-points, moved a quarter of a step off Γ. The learned potential PET-MAD relaxed all 5 distinct arrangements of the added and missing atoms. It then searched for distortions from 184 shaken starts, and PBEsol relaxed its lowest 3 minima and went on from the lowest. The arrangements had two searches, of which the second and longer favoured symmetric ones, and replaced the first only if PBEsol put it 3 meV per formula unit lower. Each functional relaxed the atoms and the lattice itself, and went on downhill wherever a vibration at Γ was unstable, alone or with a strain, whose stiffness was taken from the learned potential. So only distortions with this cell's period were tried. Force constants are by central differences: along all 69 directions in PBEsol, and along the soft and polar ones (13 in r²SCAN+rVV10 and 14 in the LDA) in the others, with PBEsol's between the rest. Optical permittivities and Born charges are by perturbation theory, which VASP doesn't have for meta-GGAs. So each permittivity that is labelled r²SCAN+rVV10 has that functional's structure and forces, but PBEsol's optical part and Born charges on that structure. For fields of 1 MV/cm, the atoms are relaxed at fixed strain under the field's forces on their zero-field Born charges, with the symmetry that the field leaves. Gaps are on a finer mesh through Γ. A hybrid's is for the r²SCAN+rVV10 structure, as PBEsol's gap there plus the hybrid's change from it on a coarse mesh. The dielectric-dependent hybrid is PBE0 with its share of exact exchange set to 1 over PBEsol's mean optical permittivity there.", "definitions": "Permittivities are relative and at fixed strain, for one domain with classical ions at 0 K, and have no part from moving walls, hopping defects or carriers. a, b and c are the conventional axes of the ideal rutile structure, as this cell deforms them. Where it shears them, values along a, b and c are along the three perpendicular directions that lie nearest to them. A mean is a third of the trace. A numerical range is for every force constant being 0.1 eV/Å² stiffer or softer, and a permittivity is given as over a value where a direction that carries a dipole is too flat to resolve. The permittivity between two fields is the change in electric displacement over the change in field, each applied to the relaxed cell. An axis's soft mode is the lowest transverse vibration that gives at least a tenth of the ions' permittivity along it, or else the one that gives most. Where several give about a tenth, a slight change in the forces can change which that is. A negative frequency is an imaginary one. A polar distortion is one that allows a polarisation which the ions on their ideal sites wouldn't, and may be only a dopant's off-centring. Shifts are from the nearest ideal sites, less the anions' mean shift. Their polarisation has no part from the electrons, and includes that of the atoms that move around a dopant or vacancy, which isn't ferroelectricity. Space groups hold within 0.012 Å, and coordinations are Hoppe's effective ones. A cell's framework is the bonds of the cations on Ti's sites, up to 1.3 times each one's mean length. The cell counts as its phase while it keeps most of the ideal framework's bonds, gains few others, and keeps roughly its shape, so it may be tilted, distorted, or rebuilt around a dopant.", "known_errors": ["Against measurements, where the first method is judged by marks that were set beforehand. In these checks alone, a cell with any polar distortion counts as having a 1/ε of 0, since none of the measured crystals is ferroelectric.", "1/ε of rutile, anatase, SnO₂ and GeO₂ at room temperature, in r²SCAN+rVV10, PBEsol and the LDA: 7 values are off by a mean 27%, 31% and 21%, or with signs −23%, −31% and −19% (mark 20%). That misses.", "1/ε of rutile, titanates and BaZrO₃ under 50 K, in r²SCAN+rVV10, PBEsol and the LDA: 6 values are off by a mean 32%, 49% and 31%, or with signs −27%, −49% and −2.7% (mark 20%). That misses.", "1/ε between undoped oxides or their axes, in r²SCAN+rVV10, PBEsol and the LDA: 20 changes are off by 23%, 24% and 26% of their mean size (mark 50%); the sign is right in 20, 20 and 20 of 20 (mark 80%). That passes. Scored again afterwards, with each polar cell's own permittivity: 20 changes are off by 24%, 26% and 26% of their mean size; the sign is right in 20, 19 and 20 of 20.", "1/ε with doping or alloying, in rutile, perovskites and MgO, where Al in rutile has only a sign, in r²SCAN+rVV10, PBEsol and the LDA: 7 changes are off by 132%, 122% and 136% of their mean size (mark 50%); the sign is right in 8, 5 and 7 of 10 (mark 80%). That misses. Scored again afterwards, with each polar cell's own permittivity: 7 changes are off by 62%, 72% and 63% of their mean size; the sign is right in 8, 6 and 7 of 10.", "SrTiO₃'s permittivity between ±1 MV/cm at room temperature, from a fit that is probably extrapolated, and which of two directions in rutile a field lowers more, in r²SCAN+rVV10, PBEsol and the LDA: 1 value is off by 39%, 54% and 17%, or with signs 39%, 54% and 17% (mark 30%); the sign is right in 1, 1 and 1 of 1 (mark 100%). That misses.", "Undoped oxides' soft modes at room temperature, in r²SCAN+rVV10, PBEsol and the LDA: 11 values are off by a mean 17%, 27% and 15%, or with signs −14%, −27% and −9% (mark 15%). That misses.", "Undoped oxides' lattice constants at room temperature, in r²SCAN+rVV10, PBEsol and the LDA: 12 values are off by a mean 0.2%, 0.3% and 1.2%, or with signs −0.2%, −0.3% and −1.2% (mark 0.5%). That passes.", "Undoped oxides' optical permittivity, which for the first method is PBEsol's on its structure, in r²SCAN+rVV10, PBEsol and the LDA: 7 values are off by a mean 15%, 16% and 15%, or with signs 15%, 16% and 15% (mark 10%). That misses.", "Undoped oxides' gaps, mostly optical ones, in HSE06, the dielectric-dependent hybrid, r²SCAN+rVV10, PBEsol and the LDA: 18 values are off by a mean 8%, 6%, 29%, 42% and 40%, or with signs −2.6%, 3.0%, −29%, −42% and −40% (mark 10%); 11 changes are off by 38%, 20%, 38%, 48% and 43% of their mean size (mark 50%); the sign is right in 10, 11, 10, 9 and 10 of 11 (mark 80%). That passes.", "Undoped rutile TiO₂ is much too soft here. Its permittivity in r²SCAN+rVV10 is about 270 along a and 440 along c, against a measured 90 and 167 at room temperature, and 115 and 251 at 4 K (Samara and Peercy). So it probably turns polar too readily with strain or dopants. In PBEsol even the stress-free crystal distorts, by its vibration at (½, ½, ¼), which the real one doesn't.", "A ferroelectric cell's permittivity is that of one frozen domain. So a dopant or strain that makes it more polar can lower it here, and yet raise it at room temperature, by bringing the Curie point nearer. No such permittivity has a check against measurements.", "A finer k-mesh moved a soft mode's force constant by up to 0.1 eV/Å² in rutile, anatase and SrTiO₃, which is about 3% of a permittivity of 100, and 30% of one of 1,000. Equivalent axes can differ by as much. Four cases were repeated whole on finer meshes, which moved their gaps by under 1%.", "In the first 63 repeats in Quantum ESPRESSO, with other potentials, PBEsol's 1/ε differed by a median 3%. Soft crystals differed more: KTaO₃'s permittivity was about 330 here and 2,500 there, and BaO's 109 and 75.", "A doped cell is one arrangement, and not an average over them. So the arrangement, and the cell's shape, can decide the sign of a change, and of a trend with the share.", "The learned potential slightly favours polar forms. Of the first 135 cells that were searched again from another seed, two ended lower, by 1 and 4 meV per formula unit. "], "doubts": ["Some of these results are doubtful; see the notes after them."], "static_permittivity_along_a_b_c": {"r²SCAN+rVV10": [110, 110, 161], "PBEsol": [115, 115, 244], "LDA": [128, 128, 165]}, "mean_static_permittivity": {"r²SCAN+rVV10": 127, "PBEsol": 158, "LDA": 140}, "principal_static_permittivities": {"r²SCAN+rVV10": [90.0, 130, 161], "PBEsol": [112, 117, 244], "LDA": [88.0, 165, 167]}, "optical_permittivity_along_a_b_c": {"PBEsol on the r²SCAN+rVV10 structure": [6.89, 6.89, 8.51], "PBEsol": [6.83, 6.83, 8.5], "LDA": [6.97, 6.97, 8.6]}, "along c (the most polarisable axis in PBEsol)": {"static_permittivity's_numerical_range": {"r²SCAN+rVV10": [153, 171], "PBEsol": [222, 272], "LDA": [156, 175]}, "permittivity_between_fields_of_±1_MV_per_cm": {"r²SCAN+rVV10": 149, "PBEsol": 195, "LDA": 150}, "polarisation_gained_in_each_field_uC_per_cm2": {"r²SCAN+rVV10": [13.15, 13.15], "PBEsol": [17.16, 17.16], "LDA": [13.22, 13.22]}, "energy_stored_in_each_field_J_per_cm3": {"r²SCAN+rVV10": [6.28, 6.28], "PBEsol": [7.66, 7.66], "LDA": [6.27, 6.27]}}, "soft_mode_along_a_b_c_per_cm": {"r²SCAN+rVV10": [95, 95, 91], "PBEsol": [64, 64, 73], "LDA": [79, 79, 93]}, "its_share_of_the_ions'_permittivity": {"r²SCAN+rVV10": [0.32, 0.32, 0.56], "PBEsol": [0.11, 0.11, 0.71], "LDA": [0.42, 0.42, 0.53]}, "the_cell's_lowest_and_highest_optical_vibration_per_cm": {"PBEsol": [52, 833]}, "gap_eV": {"r²SCAN+rVV10": 2.01, "PBEsol": 1.6, "LDA": 1.58, "HSE06": 3.1, "dielectric-dependent hybrid": 2.82}, "dielectric-dependent_hybrid's_share_of_exact_exchange": 0.135, "space_group": {"r²SCAN+rVV10": "Imm2, whose arrangement is itself polar", "PBEsol": "Imm2, whose arrangement is itself polar", "LDA": "Imm2, barely polar"}, "a_b_c_A": {"r²SCAN+rVV10": [4.607, 4.607, 2.986], "PBEsol": [4.617, 4.617, 2.979], "LDA": [4.576, 4.576, 2.957]}, "angles_deg": {"r²SCAN+rVV10": [90.0, 90.0, 89.8], "PBEsol": [90.0, 90.0, 89.8], "LDA": [90.0, 90.0, 89.7]}, "volume_per_formula_unit_A3": {"r²SCAN+rVV10": 31.69, "PBEsol": 31.75, "LDA": 30.96}, "mean_polar_shift_of_Ti_along_a_b_c_A": {"r²SCAN+rVV10": [0.006, -0.006, 0.0], "PBEsol": [0.014, -0.014, 0.0], "LDA": [0.001, -0.001, 0.0]}, "polarisation_of_the_ions'_shifts_by_formal_charges_uC_per_cm2": {"r²SCAN+rVV10": 1.2, "PBEsol": 3.4, "LDA": 0.3}, "what_explains_them_in_r²SCAN+rVV10": {"by_element": {"Sb": {"mean_bond_A": 1.994, "shortest_bond_A": 1.975, "coordination": 6.0, "largest_shift_A": 0.01, "mean_PBEsol_born_charge_along_a_b_c_e": [5.74, 5.74, 6.09]}, "Ti": {"mean_bond_A": 1.958, "shortest_bond_A": 1.87, "coordination": 5.8, "largest_shift_A": 0.11, "mean_PBEsol_born_charge_along_a_b_c_e": [5.85, 5.85, 7.38]}, "N": {"largest_shift_A": 0.01, "mean_PBEsol_born_charge_along_a_b_c_e": [-2.56, -2.56, -5.09]}, "O": {"largest_shift_A": 0.06, "mean_PBEsol_born_charge_along_a_b_c_e": [-2.94, -2.94, -3.51]}}, "framework's_bonds": {"ideal": 48, "lost": 0, "new": 0}, "valence_edge": {"over_the_mean_potential_at_the_oxygen_cores_eV": 123.02, "elements'_shares": {"O": 0.71, "N": 0.2, "Ti": 0.08}}, "conduction_edge": {"over_the_mean_potential_at_the_oxygen_cores_eV": 125.02, "elements'_shares": {"Ti": 0.82, "O": 0.11, "Sb": 0.07}}}, "changes": {"from": "rutile TiO₂, stress-free", "1000 over the mean static permittivity": {"r²SCAN+rVV10": 4.8, "PBEsol": 4.2, "LDA": 3.0, "methods_agree_on_the_sign": "yes"}, "the permittivity between fields of ±1 MV/cm along the most polarisable axis": {"r²SCAN+rVV10": -155.0, "PBEsol": -220.0, "LDA": -122.0, "methods_agree_on_the_sign": "yes"}, "the gap, in eV": {"r²SCAN+rVV10": -0.2, "PBEsol": -0.27, "LDA": -0.26, "HSE06": -0.3, "dielectric-dependent hybrid": -0.18, "methods_agree_on_the_sign": "yes"}}, "r²SCAN+rVV10_structure": {"cell_A": [[4.617, 4.617, 0.0], [4.598, -4.598, 0.0], [-4.607, -0.009, -5.972]], "fractional_positions": {"Sb": "0.3750 0.8736 0.7500", "Ti": "0.1175 0.6152 0.2349; 0.8750 0.3921 0.7500; 0.2513 0.2387 0.5025; 0.6325 0.1303 0.2651; 0.0013 0.0109 0.0025; 0.7487 0.7583 0.4975; 0.4987 0.4861 0.9975", "N": "0.3750 0.1811 0.7500", "O": "0.3750 0.5698 0.7500; 0.0496 0.7405 0.4952; 0.4456 0.7405 0.4952; 0.1208 0.3184 0.2416; 0.1264 0.9312 0.2529; 0.1933 0.5045 0.0001; 0.8750 0.0698 0.7500; 0.8750 0.6797 0.7500; 0.5567 0.2544 0.4999; 0.9433 0.2544 0.4999; 0.6236 0.4283 0.2471; 0.3044 0.9954 0.0048; 0.7004 0.9954 0.0048; 0.6292 0.8268 0.2584; 0.8067 0.5045 0.0001"}}, "notes_on_the_results": {"doubts": ["The functionals differ more than twofold on the polarisation of its ions' shifts, so their static permittivities are for different states.", "In PBEsol the cell is polar, so its permittivity may be a frozen ferroelectric's, and far from that at room temperature."]}, "run_times": ["a search with the learned potential PET-MAD, 3 runs (24 atoms): 70 to 170 s each on 16 vCPUs (AMD EPYC).", "a search with the learned potential PET-MAD, 3 runs (24 atoms): 130 to 159 s each on 32 vCPUs (AMD EPYC).", "PBEsol relaxation in VASP, 13 runs (24 atoms): 66 to 544 s each on 16 vCPUs (AMD EPYC, Intel Xeon).", "PBEsol forces on displaced atoms in VASP, 8 runs (24 atoms): 697 to 1,489 s each on 16 vCPUs (AMD EPYC, Intel Xeon).", "r²SCAN+rVV10 relaxation in VASP, 3 runs (24 atoms): 294 to 871 s each on 16 vCPUs (AMD EPYC, Intel Xeon).", "PBEsol permittivity and Born charges by perturbation theory in VASP, 3 runs (24 atoms): 748 to 1,537 s each on 16 vCPUs (AMD EPYC).", "r²SCAN+rVV10 forces on displaced atoms in VASP, 8 runs (24 atoms): 501 to 1,407 s each on 16 vCPUs (AMD EPYC, Intel Xeon).", "r²SCAN+rVV10 relaxation under constant forces in VASP, 2 runs (24 atoms): 601 to 1,211 s each on 16 vCPUs (AMD EPYC).", "r²SCAN+rVV10 levels on a fine mesh in VASP (24 atoms): 634 s on 16 vCPUs (AMD EPYC).", "PBEsol relaxation under constant forces in VASP (24 atoms): 815 s on 16 vCPUs (AMD EPYC).", "PBEsol levels on a fine mesh in VASP, 4 runs (24 atoms): 250 to 338 s each on 16 vCPUs (AMD EPYC).", "LDA relaxation in VASP, 3 runs (24 atoms): 99 to 295 s each on 16 vCPUs (AMD EPYC).", "LDA forces on displaced atoms in VASP, 5 runs (24 atoms): 89 to 775 s each on 16 vCPUs (AMD EPYC, Intel Xeon).", "LDA permittivity and Born charges by perturbation theory in VASP (24 atoms): 1,459 s on 16 vCPUs (AMD EPYC).", "LDA relaxation under constant forces in VASP (24 atoms): 499 s on 16 vCPUs (AMD EPYC).", "LDA levels on a fine mesh in VASP (24 atoms): 262 s on 16 vCPUs (AMD EPYC).", "HSE06 single point in VASP, 3 runs (24 atoms): 663 to 805 s each on 32 vCPUs (AMD EPYC).", "dielectric-dependent hybrid single point in VASP (24 atoms): 709 s on 32 vCPUs (AMD EPYC)."]}